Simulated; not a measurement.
{"formula": "Mg2VO4", "space_group": "I4_1/amd", "property": "effective masses", "method": {"name": "r²SCAN+U without spin–orbit coupling or phonons, as the bare bands' conductivity masses, averaged over each edge's carriers at 300 K", "program": "The DFT code and BoltzTraP2 26.3.1"}, "notes": ["A carrier's mass is the harmonic mean over directions.", "The distance to the next band is the least at one k-point, among the states within 0.1 eV of the edge.", "A density-of-states mass is that of one band with both spins which would hold as many carriers.", "The moments are held in their order, which a real crystal may have lost at 300 K. Another order, even of nearly the same energy, can halve or double a heavy mass.", "These masses can depend strongly on the U, and with the same U two codes differed by a quarter in one of our tests. Real carriers in such a crystal may hop as small polarons, which are left out.", "Coordinates of k are in the reciprocal axes of the conventional cell.", "The remaining notes are on the crystal's structure and ground state.", "A real form can lie above another if it is made at high pressure or temperature. DFT can also misrank two forms, as r²SCAN puts rutile above anatase, and hcp Co above bcc.", "r²SCAN+U can choose the wrong magnetic order, or give one to a crystal that really has none.", "A U can give moments to a compound with one d electron that really has none, as it does the metal SrVO₃, and VO₂, whose ions really pair."], "caution": "Some of these results are doubtful; see the notes after them.", "structure": {"origin_choice": 2, "cell": {"a": 5.84, "c": 8.467}, "sites": [["Mg", "8c", 0, 0, 0], ["V", "4b", 0, 0.25, 0.375], ["O", "16h", 0, 0.0018, 0.2454]], "relaxed_in": "r²SCAN+U (U = 1 eV on V)", "starting_structure": "a calculated one from the Materials Project"}, "values": {"electron_mass_mₑ": 6.2, "electron_masses_by_direction_mₑ": {"in the ab plane": 4.6, "along c": 21}, "electron_density_of_states_mass_mₑ": 5.8, "effective_density_of_conduction_states_at_300_K_per_cm3": 3.5e+20, "conduction_bottom_at": "near k = (0, 0, 0.48)", "distance_to_the_next_conduction_band_of_its_spin_eV": 0.0, "distance_to_the_conduction_bottom_of_the_other_spin_eV": 0.88, "hole_mass_mₑ": 4.2, "hole_masses_by_direction_mₑ": {"in the ab plane": 4.6, "along c": 3.6}, "hole_density_of_states_mass_mₑ": 3.7, "effective_density_of_valence_states_at_300_K_per_cm3": 1.8e+20, "valence_top_at": "near k = (0, 0, 0.81)", "distance_to_the_next_valence_band_of_its_spin_eV": 0.0, "distance_to_the_valence_top_of_the_other_spin_eV": 2.66}, "ground_state": {"method": "r²SCAN+U", "program": "dft", "energy_above_hull_meV_per_atom": 43, "magnetic_order": "ferromagnetic", "kind_of_order_is_decided_in_this_method": false}, "notes_on_the_results": {"notes": ["HSE06 puts the conduction bottom near k = (0, 0, 0.74), so the electrons' masses may differ from these.", "HSE06 puts the valence top near k = (0, 0, 0.74), so the holes' masses may differ from these.", "The gap of these bands, 0.70 eV, is well under HSE06's, 2.37, but HSE06 can overstate the gaps of such compounds, so either may be the nearer.", "The remaining notes are on the crystal's structure and ground state.", "Another structure of this formula, one built by analogy in space group Imma, lies 29 meV per atom below the crystal.", "The magnetic order is undecided, since the lowest states are too close to rank with confidence.", "The gap depends on the order: in r²SCAN+U and on the same k-points, another state, with opposed spins and no net moment, has a gap that is 0.11 eV wider."], "on_the_method": {"known_error": "We have no test on magnets or on bands as narrow as its electrons' and holes', whose masses depend strongly on the functional and the U, and whose real carriers often hop as small polarons."}}, "run_times": {"this_property": ["r²SCAN+U single point with band energies, 6 runs (14 atoms, 7×7×7 k-mesh, spin-polarised): from 13 s (bands at 40 k-points) to 39 s (bands at 320 k-points) on 16 vCPUs, summing to 2.5 min.", "r²SCAN+U single point with band energies (14 atoms, 7×7×7 k-mesh, bands at 1 k-point, spin-polarised): 17 s on 4 vCPUs (AMD EPYC).", "BoltzTraP2, band interpolation and Boltzmann transport (14 atoms, 4 bands, 219 irreducible k-points): 14 s on 4 vCPUs (AMD EPYC).", "Together these used 42 vCPU-minutes."]}}